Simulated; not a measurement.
{"formula": "TlScVCl6", "space_group": "P-31c", "property": "orbital make-up of the electronic states", "method": {"name": "r²SCAN+U+rVV10 (U = 1 eV on V), with Löwdin's projections of the states", "program": "our DFT code", "known_error": "In our tests on eleven compounds of Cr to Ni, VASP's U, which acts on other orbitals than our DFT code's, gave the d states 1 to 9 points more of the valence edge, in one made the lowest empty state another band's, and moved the d states' centre up by up to 0.4 eV and the anion's p down by up to 0.6 in the five where those were compared, while another choice of orbitals often changes a share by 10 to 60% of itself."}, "notes": ["Our DFT code projects the states on free atoms' orbitals, made orthogonal by Löwdin's method, and our own script averages over energy, so counts and shares are approximate.", "A shell's centre is the mean energy of the middle 80% of its filled states, over all its element's atoms, and its marks are the means around their 10% and 90% points. Its count includes its share of the bonds, so a formally empty shell has one too.", "Energies are from the valence-band top, and states are counted down to −17 eV. A shell may have gaps between its marks, so its centre is a mean and needn't be a level. Weight in a distant band can pull a mark far out, and the centre too.", "The U lowers the filled states of the shell that it acts on and raises the empty ones, so these figures depend on its size.", "The shares of the highest filled and the lowest empty state are means over any states that are degenerate with them. Those within 0.3 eV can differ, since a flatter band nearby can outweigh that state.", "The rest of the states lies in shells that aren't named, such as most elements' outer s, or in no orbital, as between the atoms. Most metals' empty p shells aren't projected on, so their neighbours' counts and shares take in part of that weight.", "The d shell of Sc is wide enough to take in part of the neighbours' states, so its weight in the filled states can be too high.", "These states are calculated without spin–orbit coupling, which would split Tl 6p.", "The remaining notes are on the crystal's structure and ground state.", "In our tests on five chlorides and bromides, the gap in r²SCAN with a U was up to 1.5 eV too narrow.", "r²SCAN+U+rVV10 can choose the wrong magnetic order, or give one to a crystal that really has none."], "caution": "The crystal's structure or ground state is in some doubt; see the notes after the results.", "values": {"filled_shells": {"Tl 6s": {"electrons_per_atom": 2.0, "centre_eV": -4.19, "lower_mark_eV": -5.9, "upper_mark_eV": -1.9}, "Tl 6p": {"electrons_per_atom": 0.7, "centre_eV": null, "lower_mark_eV": null, "upper_mark_eV": -2.9}, "Sc 3d": {"electrons_per_atom": 1.5, "centre_eV": null, "lower_mark_eV": null, "upper_mark_eV": -2.8}, "V 3d": {"electrons_per_atom": 3.6, "centre_eV": -0.86, "lower_mark_eV": -4.3, "upper_mark_eV": 0.0}, "Cl 3p": {"electrons_per_atom": 5.5, "centre_eV": -3.61, "lower_mark_eV": -4.9, "upper_mark_eV": -2.5}}, "shares_within_0.3_eV_of_the_valence_band_top_percent": {"V 3d": 86, "Cl 3p": 11, "Sc 3d": 1, "Tl 6p": 1, "the rest": 1}, "shares_within_0.3_eV_of_the_conduction_band_bottom_percent": {"Sc 3d": 85, "Cl 3p": 8, "Tl 6p": 3, "V 3d": 2, "the rest": 3}, "shares_of_the_highest_filled_state_percent": {"V 3d": 85, "Cl 3p": 13, "Sc 3d": 1, "the rest": 1}, "shares_of_the_lowest_empty_state_percent": {"Sc 3d": 82, "Tl 6p": 8, "Cl 3p": 4, "V 3d": 2, "the rest": 3}}, "structure": {"cell": {"a": 6.426, "c": 14.035}, "sites": [["Tl", "2b", 0, 0, 0], ["Sc", "2c", "1/3", "2/3", 0.25], ["V", "2d", "2/3", "1/3", 0.25], ["Cl", "12i", 0, 0.367, 0.6483]], "relaxed_in": "r²SCAN+U+rVV10 (U = 1 eV on V)", "starting_structure": "a calculated one from the Alexandria database"}, "ground_state": {"method": "r²SCAN+U+rVV10", "program": "our DFT code", "energy_above_hull_meV_per_atom": 23, "magnetic_order": "antiferromagnetic", "kind_of_order_is_decided_in_this_method": false}, "notes_on_the_results": {"notes": ["Part of Tl 6p lies far down, among the s bands, which pull its lower mark down to −15.9 eV, and can pull its centre too, which comes out at −6.73 eV, so neither is given as a value.", "Part of Sc 3d lies far down, among the s bands, which pull its lower mark down to −12.8 eV, and can pull its centre too, which comes out at −4.61 eV, so neither is given as a value.", "The remaining notes are on the crystal's structure and ground state.", "The magnetic order is undecided, since the lowest states are too close to rank with confidence.", "The gap depends on the order: in r²SCAN+U+rVV10 and on the same k-points, another state, with a net moment of 3.0 μB per formula unit, has a gap that is 0.09 eV narrower."]}, "run_times": {"this_property": ["Our DFT code, r²SCAN+U+rVV10 single point with density of states (18 atoms, 75 k-points, 400-point k-mesh for the density of states, spin-polarised): 2.6 min on 16 vCPUs (Intel Xeon)."]}}